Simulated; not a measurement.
{"formula": "Y3Rh2Si4", "space_group": "C2/m", "property": "relaxed structure and formation energy", "method": {"name": "r²SCAN", "program": "dft", "known_error": "On alloys and other crystals with few anions or none in our tests, it missed measured formation enthalpies by 0.05 eV per atom and volumes by 1.5% on average. Its competing phases and elements may have used any of our builds. Put on one zero, their energies agreed within 0.13 meV per atom in nine of ten, but about one magnetic run in fifty ended in another state."}, "notes": ["A learned potential took the relaxation's first steps, and DFT finished it. No distortion of lower symmetry was looked for, except any that an order of spins or orbitals brings, so the crystal may be unstable against one.", "The hull is built from a list of measured and predicted phases of these elements, in the same method. Most of those were relaxed by a learned potential and then loosely by DFT, which in a few left the potential's cell as it was.", "In our tests the cohesive energies of 22 transition metals missed by 0.4 eV per atom on average, and a compound carries its elements' errors in proportion.", "The states at the Fermi level are averaged over about 0.1 eV.", "A label such as Y1 counts that element's sites, in the structure's order.", "The formation energy is relative to hcp Y (ferromagnetic in r²SCAN, unlike the real metal; the moments lower that metal by about 40 meV per Y atom), fcc Rh and diamond Si.", "Our list of phases has no other structure of this formula, so none was compared."], "structure": {"cell": {"a": 10.714, "b": 4.128, "c": 8.011, "beta": 108.25}, "sites": [["Y", "2a", 0, 0, 0], ["Y", "4i", 0.3826, 0, 0.3037], ["Rh", "4i", 0.31, 0, 0.638], ["Si", "4i", 0.0976, 0, 0.4053], ["Si", "4i", 0.2797, 0, 0.9258]], "relaxed_in": "r²SCAN", "before_relaxation": {"source": "a calculated one from the Alexandria database", "space_group": "C2/m", "cell": {"a": 10.708, "b": 4.143, "c": 8.043, "beta": 108.24}, "sites": [["Y", "2a", 0, 0, 0], ["Y", "4i", 0.3813, 0, 0.3025], ["Rh", "4i", 0.3111, 0, 0.6381], ["Si", "4i", 0.0943, 0, 0.4071], ["Si", "4i", 0.2803, 0, 0.926]]}}, "values": {"formation_energy_eV_per_atom": -1.006, "energy_above_hull_meV_per_atom": 57, "cohesive_energy_eV_per_atom": 5.66, "band_gap_eV": 0.0, "states_at_fermi_level_per_eV_per_atom": 0.46, "unenhanced_sommerfeld_coefficient_mJ_per_K2_per_mol_of_atoms": 1.1, "density_g_per_cm3": 5.77, "volume_Å3_per_atom": 18.69, "magnetic_order": "none", "dimensions_of_bonding": 3, "is_polar": false, "nearest_neighbours_Å": {"Rh–Si": 2.36, "Y–Si": 2.88}, "neighbours": {"Y1": "8 Si (4 at 3.05, 2 at 3.08 and 2 at 3.23 Å), 4 Rh at 3.62 Å and 4 Y at 3.70 Å", "Y2": "8 Si at 2.88 to 3.40 Å, 4 Rh (1 at 3.01, 2 at 3.06 and 1 at 3.18 Å) and 3 Y (1 at 3.36 and 2 at 3.70 Å)", "Rh": "4 Si (2 at 2.36, 1 at 2.43 and 1 at 2.45 Å), 2 Rh at 3.00 Å and 4 Y (1 at 3.01, 2 at 3.06 and 1 at 3.18 Å)", "Si1": "3 Rh (2 at 2.36 and 1 at 2.45 Å), 1 Si at 2.94 Å and 5 Y (2 at 3.01, 2 at 3.07 and 1 at 3.08 Å) [1 more Y at 3.40 Å]", "Si2": "1 Rh at 2.43 Å, 2 Si at 2.56 Å and 6 Y at 2.88 to 3.23 Å"}, "lowest_mixture_of_other_formulas": [{"formula": "YRh2Si2", "space_group": "I4/mmm", "share_of_atoms": 0.556, "formation_energy_eV_per_atom": -1.194, "structure_is_from": "the Materials Project"}, {"formula": "YSi", "space_group": "Cmcm", "share_of_atoms": 0.444, "formation_energy_eV_per_atom": -0.9, "structure_is_from": "the Materials Project"}], "energy_above_that_mixture_meV_per_atom": 57}, "notes_on_the_results": {"notes": ["No lower state came from starting with parallel or opposed spins."]}, "run_times": {"relaxation_and_ground_state": ["The learned potential PET-MAD, first guess at the structure, which DFT may not use (9 atoms): 17 s on 4 vCPUs (Intel Xeon).", "r²SCAN single point, 4 runs (9 atoms): from 10 s to 13 s (both of those: 240 k-points, light settings) on 4 vCPUs (AMD EPYC), summing to 45 s.", "r²SCAN single point, 9 runs: from 7 s (9 atoms, 240 k-points, spin-polarised, light settings) to 16 s (18 atoms, 120 k-points, spin-polarised, light settings) on 16 vCPUs (AMD EPYC), summing to 1.7 min.", "r²SCAN relaxation (9 atoms, 240 k-points, 6 steps): 13 s on 16 vCPUs (AMD EPYC).", "r²SCAN single point with band energies (9 atoms, 288 k-points, bands at 369 k-points): 12 s on 16 vCPUs (AMD EPYC).", "Together these used 37 vCPU-minutes."]}}